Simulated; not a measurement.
{"formula": "AgClF", "space_group": "C2/c", "property": "relaxed structure and formation energy", "method": {"name": "r²SCAN", "program": "dft", "known_error": "On oxides and halides in our tests, it missed measured formation enthalpies by 0.07 eV per atom and volumes by 1% on average. Its competing phases and elements may have used any of our builds. Put on one zero, their energies agreed within 0.13 meV per atom in nine of ten, but about one magnetic run in fifty ended in another state."}, "notes": ["A learned potential took the relaxation's first steps, and DFT finished it. No distortion of lower symmetry was looked for, except any that an order of spins or orbitals brings, so the crystal may be unstable against one.", "The hull is built from a list of measured and predicted phases of these elements, in the same method. Most of those were relaxed by a learned potential and then loosely by DFT, which in a few left the potential's cell as it was.", "In our tests the cohesive energies of 22 transition metals missed by 0.4 eV per atom on average, and a compound carries its elements' errors in proportion.", "The formation energy is relative to fcc Ag, Cl₂ molecules and F₂ molecules.", "Our list of phases has no other structure of this formula, so none was compared.", "Its gap is called direct or indirect in the zone of the magnetic cell, which is twice as large as the crystal's primitive cell and folds its bands.", "r²SCAN can choose the wrong magnetic order, or give one to a crystal that really has none."], "caution": "Some of these results are doubtful; see the notes after them.", "structure": {"cell": {"a": 5.893, "b": 5.772, "c": 7.216, "beta": 100.89}, "sites": [["Ag", "4c", 0.25, 0.25, 0], ["Cl", "4e", 0, 0.5348, 0.25], ["F", "4a", 0, 0, 0]], "relaxed_in": "r²SCAN", "before_relaxation": {"source": "a calculated one from the Open Quantum Materials Database", "space_group": "C2/c", "cell": {"a": 6, "b": 5.772, "c": 6.999, "beta": 101.82}, "sites": [["Ag", "4c", 0.25, 0.25, 0], ["Cl", "4e", 0, 0.5243, 0.25], ["F", "4a", 0, 0, 0]]}}, "values": {"formation_energy_eV_per_atom": -0.926, "energy_above_hull_meV_per_atom": 4, "cohesive_energy_eV_per_atom": 2.61, "band_gap_eV": 0.19, "gap_is_direct": false, "least_direct_gap_eV": 0.23, "density_g_per_cm3": 4.47, "volume_Å3_per_atom": 20.08, "magnetic_order": "antiferromagnetic", "kind_of_order_is_decided_in_this_method": true, "net_moment_μB_per_formula_unit": 0.0, "dimensions_of_bonding": 3, "is_polar": false, "nearest_neighbours_Å": {"Ag–F": 2.06, "Ag–Cl": 2.44}, "neighbours": {"Ag": "2 F at 2.06 Å (180° apart) and 4 Cl (2 at 2.44 and 2 at 3.02 Å) [AgF₂Cl₄ octahedron, uneven bonds, angles 83 to 97°]", "Cl": "4 Ag (2 at 2.44 and 2 at 3.02 Å, the nearest two 119° apart)", "F": "2 Ag at 2.06 Å (180° apart)"}, "lowest_mixture_of_other_formulas": [{"formula": "AgF2", "space_group": "Pbca", "share_of_atoms": 0.5, "formation_energy_eV_per_atom": -1.328, "structure_is_from": "the Materials Project"}, {"formula": "Ag3Cl5", "space_group": "C2/m", "share_of_atoms": 0.444, "formation_energy_eV_per_atom": -0.584, "structure_is_by_analogy": true}, {"formula": "Cl2", "space_group": "Cmce", "share_of_atoms": 0.056, "formation_energy_eV_per_atom": -0.108, "structure_is_from": "the Materials Project"}], "energy_above_that_mixture_meV_per_atom": 4}, "notes_on_the_results": {"notes": ["Through its 4 Cl and 2 F, Ag shares edges with 2 Ag, and corners with 10 Ag (Ag–F/Cl–Ag 114 to 180°).", "The relaxed crystal is itself among the listed phases, one from OQMD.", "In r²SCAN, a gap as narrow as this crystal's is often half the real one, or less."]}, "run_times": {"relaxation_and_ground_state": ["The learned potential PET-MAD, first guess at the structure, which DFT may not use (6 atoms): 13 s on 4 vCPUs (AMD EPYC).", "r²SCAN single point, 13 runs: from 7 s (6 atoms, 147 k-points, light settings) to 29 s (12 atoms, 100 k-points, spin-polarised, light settings) on 4 vCPUs, summing to 2.6 min.", "r²SCAN single point, 2 runs (12 atoms, 96 k-points, spin-polarised, light settings): 8 to 10 s each on 16 vCPUs (Intel Xeon).", "r²SCAN single point (12 atoms, 360 k-points, spin-polarised): 3 s on one H100 GPU.", "r²SCAN relaxation (6 atoms, 324 k-points, 7 steps): 12 s on 16 vCPUs (Intel Xeon 6975P-C).", "r²SCAN single point with band energies, 4 runs (12 atoms, 360 k-points, spin-polarised): from 10 s (bands at 30 k-points) to 51 s (bands at 172 k-points) on 16 vCPUs, summing to 83 s.", "Together these used 42 vCPU-minutes and 3 s of an H100."]}}